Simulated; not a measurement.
{"film": "amorphous InGaZnO₄", "defect": "one added H", "series": "Added H atoms in amorphous InGaZnO₄, from site to site", "method": "Plane-wave PAW DFT in our DFT code, at the one k-point (¼, ¼, ¼) and at the film's own fixed lattice. r²SCAN found the structures, with the middle of a smooth cutoff at 330 eV in the searches and then at 540 eV. HSE06, DD-PBE0 and HISS are single points at those structures, at 510 eV. DD-PBE0 has 1/ε∞ = 0.276 of exact exchange, by the film's calculated ε∞, and HISS is a double range-separated hybrid. An even number of electrons was relaxed without spin, and then tested for a lower magnetic state in r²SCAN, but in the hybrids only at saddles with a narrow gap. \"HSE06, relaxed\" is no single point, but has each structure converged again in HSE06. At each charge DFT relaxed starting structures about the site, and for a full shell that stayed there a learned potential proposed more. The lowest form at the site was taken, which needn't be the lowest in the cell. Where hops were searched, it then settled, step by step, into any lower minimum that it reaches with its electrons kept, either over less than 0.2 eV or, if that minimum is no hop away, by a way no higher than its lowest hop. Values are for the settled form unless they say otherwise. H was searched throughout one sphere, of radius 3.5 Å about an O, so its forms lie at different places. At +1 it's a hydroxyl. At −1 it was searched as H⁻ on metal, and separately as a hydroxyl beside two electrons that metals trap within 4.2 Å of the H, and a level takes the lower of those in each method unless it says otherwise. That second search mostly began by drawing two metals together as the O between them made way. It had no learned potential, hops or settling, so how fast its form arises is unknown, and charge 0 wasn't started from it. A formation energy has the Fermi level at the conduction edge, counts O from ½O₂ and H from ½H₂ at rest, and has Kumagai and Oba's correction for a charge's images. A level (q/q′) is the Fermi level at which those charges tie. Levels are counted from the same method's conduction edge in the perfect cell, with its atoms at rest, so a negative one is in the gap and a positive one in the band. That edge is at Γ, from a 2×2×2 mesh. Electrons that spread over more than a quarter of the atoms are the band's, and give no value. Atoms' shares and charges, lengths and harmonic wavenumbers are r²SCAN's. A free energy adds the ideal gas and three modes for each atom that comes or goes, and no other change in the film's vibrations or edges. To see whether the glass itself had relaxed, each full shell's form was undone, with any missing O put back in the best of up to 25 holes. A form one hop away wasn't, and may include such a gain. It's the end of one of the lowest few hops, and others may end lower. In, Ga and Zn count as bonded to O within 2.65, 2.35 and 2.5 Å, and to H within 2.45, 2.2 and 2.25. A bond to O is broken or made if it passes that by 0.15 Å on both sides. Coordinates are in Å from the O, the vacant site, the H or the middle of two H.", "film's_making": "The film is modelled by 8 cubic, periodic and stoichiometric cells of 168 atoms, with no surface and no hydrogen of their own. A learned potential cooled each from a melt, at 10 K/ps from 1,900 to 700 K, at no pressure. r²SCAN relaxed the cells to zero pressure, though a cube keeps a shear stress of about 1 GPa, and aged them: it put a vacancy (neutral, and +2) or a proton at each O, or a hydride beside each metal atom, relaxed, undid that and relaxed again, and kept any form that was over 0.04 eV lower with no O–O or metal–metal bond. A wider search can still find lower ones. A sputtered or ALD film isn't made so, and its structure may differ.", "known_errors": "At 34 sites r²SCAN's search was repeated with twice the effort and another seed. Of their 60 forms, 49 kept their energy within 0.05 eV. Seven came out lower, by up to 0.4 eV (about 30% of r²SCAN's gap), and four higher, by up to 0.75. Forms in five compositions were relaxed again in cells eight times as large, in r²SCAN at the lower cutoff and with no new search. Some bare vacancies then gave their electrons to the band, and fell by 0.4 to 1.5 eV (30% of r²SCAN's gap or more), so the small cell can hold forms that a film wouldn't. They were all three neutral ones whose filled level lay within 0.3 eV of the conduction edge, three of 13 from there to 0.7, and seven of nine at +1 within 0.6, but none of 13 deeper forms. With electrons kept at the defect, 39 levels moved by 0.05 eV (root mean square; 4% of that gap), and 81 formation energies by 0.06, but 20 others, in which more than five atoms move over 0.5 Å, by 0.18 (15%). At the same structures, 16 r²SCAN levels differed in VASP by 0.04 eV, and 40 formation energies by 0.07 (root mean squares; 3 and 5% of the gap). From each method's conduction edge, 29 levels lay on average 0.57 eV higher in r²SCAN than in the RPA with G₀W₀'s edge, and 0.40 higher in HSE06 (19 and 14% of G₀W₀'s gap). DD-PBE0's and HISS's differed from the RPA's by 2 and 5% of it (root mean squares), though their gaps are 17% wider. Those tests were made before the hydroxyl was searched at −1. With about twice the starts its energy stayed within 0.05 eV at 17 of 24 sites, fell at six, by up to 0.3 eV (about 25% of r²SCAN's gap), and rose at one, by 0.4. A site then also starts from the whole cell's other minima, which lowered about one in eight, by a median of 0.3 eV and up to 1.2. Others may be missed by as much. In cells eight times as large, 20 forms with two electrons trapped beside one H were relaxed again too. Five of the nine whose filled level lay over r²SCAN's conduction edge or within 0.3 eV of it gave them to the band, but none of 11 deeper ones. With their electrons kept, their levels moved by 0.05 eV (root mean square; 3% of r²SCAN's gap). With the hydroxyl, 13 r²SCAN levels differed in VASP by 0.02 eV (2% of the gap), and 11 lay on average 0.57 eV over the RPA's, HSE06's 0.36 over, DD-PBE0's 0.04 under and HISS's 0.06 over (19, 12, 1 and 2% of G₀W₀'s gap). The correction for images puts its whole charge at the H, which by a model of two point charges lowers its level by about 0.02 eV.", "lab_check": "We found no measured thermodynamic level or formation energy of this defect in an amorphous film, so those and their trends with composition are unchecked. r²SCAN and HSE06 make H a shallow donor in crystalline ZnO, In₂O₃ and β-Ga₂O₃, as H or muonium is observed to be, while DD-PBE0 and HISS put its (+1/−1) level 0.3 eV under β-Ga₂O₃'s conduction edge. In dense amorphous InGaZnO₄ each method makes the lowest H⁺ stabler than the lowest H⁻ up to the conduction edge, in all eight cells, and in HSE06 no neutral atom was stable at any of 58 sites, as measured carriers and muons imply. A hydroxyl beside two trapped electrons, which was searched after that check, is stabler than the cell's lowest H⁺ at the edge in one of them in DD-PBE0 and HISS, and in none in r²SCAN or HSE06. With no bar set, H⁻'s filled level there (at the 50 or so sites where it stood out from the valence band) was on average 27% shallower in HSE06 than a measured state that grows with H but may be OH's, and 3 to 6% deeper in HISS and DD-PBE0. Five of hydrogen's harmonic wavenumbers in crystalline ZnO and In₂O₃ were 5.3% from measured ones in r²SCAN (root mean square, with the stretches' anharmonicity taken out), which just misses our bar of 5%. HSE06's gap of amorphous InGaZnO₄ is 21% under measured ones, and DD-PBE0's and HISS's are 8 to 9% over.", "cell": {"atoms": "In24 Ga24 Zn24 O96", "side_Å": 12.92, "film's_density_g/cm³": 5.84}, "site": "cell 8, site 101, an O that was chosen at random, apart from its cell's others, but its defect then led to a lower form of the cell, in which it needn't be a typical one", "cell's_gap_eV": {"r²SCAN": 1.41, "HSE06": 2.5, "DD-PBE0": 3.45, "HISS": 3.47, "HSE06, relaxed": 2.56}, "calculated_static_permittivity_in_the_correction": 13.1, "charges": [{"charge": "+1", "starting_structures": "58, of which 6 went to another place or bonding", "hydrogen_is": "a hydroxyl", "hydrogen": [{"nearest_O_Å": 0.965, "next_O_Å": 2.56, "between_those_O_Å": 2.81, "nearest_O's_metals": "In at 2.21 Å (6 O), In at 2.22 Å (6 O), Ga at 2.23 Å (5 O)", "Bader_charge_e": 0.58}], "from_the_chosen_site_Å": 2.78, "film's_change": {"furthest_move": "In by 1.57 Å", "move_over_0.5_Å": "2 In, 4 O and 1 Ga", "bonds_broken": "4 In–O, 1 Ga–O and 2 Zn–O", "bonds_made": "4 In–O, 3 Ga–O and 1 Zn–O"}, "atoms_within_3.5_Å_xyz": "H 0.00 0.00 0.00; O -0.84 -0.07 -0.48; O 0.65 -2.45 -0.32; Ga -2.40 -0.08 1.11; O -0.34 2.60 0.50; In -1.43 1.96 -1.16; O -1.20 0.40 2.38; In -1.18 -2.10 -1.28; Ga 2.22 -1.79 -1.03; O 1.70 -0.94 2.51; O 1.29 -1.29 -2.62; O 0.23 1.74 -2.72; O 3.21 -0.41 -0.25; O -2.76 -1.78 0.38; O -3.13 1.13 -0.14; Zn -0.67 2.31 2.41", "H's_wavenumbers_cm⁻¹": [3775, 814, 634], "formation_energy_eV": {"r²SCAN": -1.32, "HSE06": -1.23, "DD-PBE0": -0.87, "HISS": -0.99, "HSE06, relaxed": -1.2}, "of_which_the_images'_correction_in_r²SCAN_eV": 0.05}, {"charge": "0", "searched_without": "any start from the hydroxyl beside trapped electrons, which with one electron may be a form too, and the lowest", "starting_structures": "2, of which 1 trapped their charge elsewhere in the film and 1 gave electrons to the conduction band", "no_form": "r²SCAN found none here, and the hybrids weren't tried."}, {"charge": "−1", "searched_as": "H⁻ on metal", "starting_structures": "45, of which 4 went to another place or bonding and 8 gave electrons to the conduction band", "hydrogen_is": "H on metal", "hydrogen": [{"nearest_O_Å": 2.487, "its_metals": "Ga at 1.57 Å (3 O), In at 2.06 Å (5 O)", "Bader_charge_e": -0.45}], "from_the_chosen_site_Å": 2.76, "film's_change": {"furthest_move": "O by 0.96 Å", "move_over_0.5_Å": "2 O and 1 Ga", "bonds_broken": "1 Ga–O", "bonds_made": "1 In–O"}, "atoms_within_3.5_Å_xyz": "H 0.00 0.00 0.00; Ga 0.20 1.55 0.07; In -0.97 -1.36 1.19; O -0.17 -2.40 -0.64; O -2.47 0.07 0.64; O 1.27 1.77 -1.44; O 1.04 -1.16 2.11; In 1.11 -0.06 -2.47; O 2.48 -0.78 -0.97; O 0.62 2.16 1.73; O -1.14 2.64 -0.75; Zn 0.86 0.69 3.06; In 2.98 -1.09 1.14; O -1.02 -0.24 3.27; O -0.81 0.51 -3.31; Ga -3.37 -0.32 -0.88", "H's_wavenumbers_cm⁻¹": [1936, 862, 590], "formation_energy_eV": {"r²SCAN": 1.16, "HSE06": 1.05, "DD-PBE0": 0.63, "HISS": 0.64, "HSE06, relaxed": 1.01}, "of_which_the_images'_correction_in_r²SCAN_eV": 0.11, "a_lower_form_one_hop_away": {"hop": "H moves among the metals", "barrier_in_r²SCAN_eV": 0.64, "formation_energy_eV": {"r²SCAN": 0.78, "HSE06": 0.65, "DD-PBE0": 0.24, "HISS": 0.28, "HSE06, relaxed": 0.62}}, "to_add_for_a_free_energy_eV": {"for its H, against 0.05 bar of H₂": {"100 °C": 0.32}}}, {"charge": "−1", "searched_as": "a hydroxyl beside two trapped electrons", "starting_structures": "99, of which 35 gave electrons to the conduction band, 18 went to another place or bonding and 2 trapped their charge elsewhere in the film", "hydrogen_is": "a hydroxyl", "hydrogen": [{"nearest_O_Å": 0.966, "next_O_Å": 2.26, "between_those_O_Å": 2.67, "nearest_O's_metals": "Zn at 2.02 Å (3 O), Zn at 2.14 Å (5 O), In at 2.37 Å (6 O)", "Bader_charge_e": 0.56}], "trapped_electrons": {"of_the_highest_filled_level": "Zn with 3 O has 17% (and gains 0.42 e), Zn with 3 O has 15% (and gains 0.38 e), Zn with 4 O has 15% (and gains 0.38 e)", "closest_of_those_metals": "Zn–Zn at 2.38 Å, against 2.82 in the perfect film"}, "from_the_chosen_site_Å": 2.53, "film's_change": {"furthest_move": "O by 1.97 Å", "move_over_0.5_Å": "3 O and 1 Zn", "bonds_broken": "2 In–O, 1 Ga–O and 3 Zn–O", "bonds_made": "2 In–O and 2 Ga–O"}, "atoms_within_3.5_Å_xyz": "H 0.00 0.00 0.00; O -0.08 -0.78 0.57; O 0.45 -0.84 -2.05; Zn -2.21 -0.87 0.62; Ga 2.12 -0.10 -1.59; Zn 0.88 -0.89 2.34; In 0.16 -2.58 -0.96; O -2.63 0.55 -0.65; O 2.35 1.44 -0.56; Zn 1.43 2.24 0.96; O -0.54 2.62 0.95; O 1.34 1.02 2.55; Zn -0.78 1.59 2.57; Zn -1.94 2.41 -0.49; O -2.18 0.23 2.41; O -1.89 -2.73 -0.22", "H's_wavenumbers_cm⁻¹": [3731, 777, 656], "trapped_electrons'_Kohn–Sham_level_eV": {"r²SCAN": -0.66, "HSE06": -1.31, "DD-PBE0": -2.17, "HISS": -1.88, "HSE06, relaxed": -1.32}, "formation_energy_eV": {"r²SCAN": 0.78, "HSE06": 0.63, "DD-PBE0": 0.25, "HISS": 0.42, "HSE06, relaxed": 0.58}, "of_which_the_images'_correction_in_r²SCAN_eV": 0.06, "to_add_for_a_free_energy_eV": {"for its H, against 0.05 bar of H₂": {"100 °C": 0.43}}, "relaxed_at_+1,_in_r²SCAN_at_the_lower_cutoff": {"over_the_form_given_at_+1_eV": 1.88, "film's_furthest_atom_from_its_first_place_Å": 1.89}}], "level_(+1/−1)_from_the_conduction_edge_eV": {"r²SCAN": 1.05, "HSE06": 0.93, "DD-PBE0": 0.56, "HISS": 0.71, "HSE06, relaxed": 0.89}, "that_level_with_each_form_at_−1_eV": {"searched as H⁻ on metal": {"r²SCAN": 1.24, "HSE06": 1.14, "DD-PBE0": 0.75, "HISS": 0.82, "HSE06, relaxed": 1.1}, "searched as a hydroxyl beside two trapped electrons": {"r²SCAN": 1.05, "HSE06": 0.93, "DD-PBE0": 0.56, "HISS": 0.71, "HSE06, relaxed": 0.89}}, "that_level_with_the_lower_forms_one_hop_away_eV": {"r²SCAN": 1.05, "HSE06": 0.93, "DD-PBE0": 0.55, "HISS": 0.64, "HSE06, relaxed": 0.89}, "stable_charge_at_the_conduction_edge,_before_any_hop": {"r²SCAN": "+1", "HSE06": "+1", "DD-PBE0": "+1", "HISS": "+1", "HSE06, relaxed": "+1"}, "those_methods_agree_on_it": true, "notes": ["Adding this defect and undoing it lowered the cell by 0.43 eV in r²SCAN, so the search began again from the lower cell, in which the chosen O may have moved, and all values are counted from that.", "At charge +1, the film doesn't go back once the defect is undone, but in r²SCAN stays 0.21 eV over where it began.", "In the second form at −1, a start whose charge was trapped further off, and so doesn't count as this defect's, lay 0.3 eV lower in the search.", "In the second form at −1, the film doesn't go back once the defect is undone, but in r²SCAN stays 0.72 eV over where it began."], "note_on_the_runs": "A run of rough relaxations has up to four, with the time of all and the steps of the longest.", "run_times": ["rough r²SCAN relaxations of a search, in our DFT code, 123 runs (168 to 169 atoms): 37 to 691 s each on 8 vCPUs (AMD EPYC, Intel Xeon).", "relaxations with a learned potential, and not DFT, 8 runs (169 atoms): 4 to 8 s each on one shared H100.", "r²SCAN relaxation and single point, in our DFT code, 8 runs (168 to 169 atoms): 190 to 720 s each on 8 vCPUs (AMD EPYC, Intel Xeon).", "rough r²SCAN relaxations of a search, in our DFT code, 31 runs (168 to 169 atoms): 72 to 1,508 s each on 4 vCPUs (AMD EPYC, Intel Xeon).", "single points in HSE06, DD-PBE0, HISS, with the search for lower states, in our DFT code, 2 runs (169 atoms): 42 to 54 s each on one H100.", "HSE06 relaxation and single point, in our DFT code, 2 runs (169 atoms): 25 s each on one H100.", "r²SCAN force constants by finite differences, in our DFT code, 3 runs (169 atoms): 287 to 656 s each on 8 vCPUs (AMD EPYC, Intel Xeon).", "single points in HSE06, DD-PBE0, HISS, with the search for lower states, in our DFT code, 2 runs (168 to 169 atoms): 46 to 50 s each on one H200.", "HSE06 relaxation and single point, in our DFT code, 2 runs (168 to 169 atoms): 25 to 32 s each on one H200.", "the molecule H₂ in each method, in our DFT code (2 atoms): 114 s on 8 vCPUs (AMD EPYC).", "single points in r²SCAN, HSE06, DD-PBE0, HISS, with the search for lower states, in our DFT code (168 atoms): 166 s on one H200.", "single points in HSE06, with the search for lower states, in our DFT code (168 atoms): 36 s on one H200.", "r²SCAN relaxation and single point, in our DFT code (168 atoms): 18 s on one H100."]}